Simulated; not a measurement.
{"formula": "BaPbO3", "space_group": "Imma", "property": "electronic permittivity and Born charges", "method": {"name": "HSE06 perturbation theory, with the ions held, on the structure from r²SCAN", "program": "dft", "known_error": "In our tests of HSE06 on 19 crystals without moments, the electronic permittivity was typically 2% from the measured one, and at worst 35% too low."}, "notes": ["The indices and the reflectance, at normal incidence, hold well below the gap and above the vibrations, and the polarisability is by Clausius and Mossotti's relation. A single permittivity is a mean over directions, and the single index and the reflectance follow from the mean electronic permittivity. The principal indices are listed lowest first, and the birefringence is their spread.", "Tensors have x along a and y in the plane of a and b, and a Born tensor is that of the atom at its site's listed position, with a row for each direction of the field. An element's sites are numbered in the structure's order.", "The structure's stability wasn't tested in HSE06.", "The values leave out spin–orbit coupling."], "caution": "Some of these results are doubtful; see the notes after them.", "structure": {"cell": {"a": 6.047, "b": 8.537, "c": 6.118}, "sites": [["Ba", "4e", 0, 0.25, 0.4953], ["Pb", "4a", 0, 0, 0], ["O", "4e", 0, 0.25, 0.9352], ["O", "8g", 0.25, 0.036, 0.25]], "relaxed_in": "r²SCAN", "starting_structure": "a measured one from the Crystallography Open Database"}, "values": {"electronic_permittivity": 5.89, "refractive_index": 2.43, "principal_refractive_indices": [2.42, 2.425, 2.438], "birefringence": 0.018, "reflectance_below_the_gap": 0.173, "electronic_polarisability_Å3_per_formula_unit": 11.7, "electronic_permittivity_tensor": [[5.86, 0, 0], [0, 5.88, 0], [0, 0, 5.94]], "born_charges_e": [{"site": "Ba", "mean": 2.7, "tensor": [[2.63, 0, 0], [0, 2.63, 0], [0, 0, 2.84]]}, {"site": "Pb", "mean": 4.95, "tensor": [[4.96, 0, 0], [0, 4.92, -0.73], [0, 0.9, 4.97]]}, {"site": "O1", "mean": -2.55, "tensor": [[-1.78, 0, 0], [0, -3.77, 0], [0, 0, -2.1]]}, {"site": "O2", "mean": -2.55, "tensor": [[-2.91, 0, -1.05], [0, -1.89, 0], [-0.96, 0, -2.86]]}]}, "ground_state": {"method": "r²SCAN", "program": "dft", "energy_above_hull_meV_per_atom": 0, "magnetic_order": "none"}, "notes_on_the_results": {"notes": ["Where the gap without exact exchange is narrow or closed, as it is here, HSE06's electronic permittivity can be far off. In our test on PbS, as HSE06 relaxed it, it was 24% too low.", "The remaining notes are on the crystal's structure and ground state.", "In r²SCAN, a gap as narrow as this crystal's is often half the real one, or less."]}, "run_times": {"this_property": ["HSE06 single point (10 atoms, 48 k-points): 9 s on 16 vCPUs (AMD EPYC).", "HSE06 DFPT permittivity and Born charges with their ground state (10 atoms, 48 k-points, 360-point k-mesh for the field's response in a reduced basis, 896-point k-mesh for the sum of the electric susceptibility, 2×2×2 k-mesh for the exact exchange in that response): 17 min on 32 vCPUs (AMD EPYC).", "Together these used 9.0 vCPU-hours."]}}